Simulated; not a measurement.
{"formula": "Sc4Ni2IrCu", "space_group": "R-3m", "property": "Mössbauer parameters", "of": {"nucleus": "193Ir"}, "method": {"name": "r²SCAN", "program": "our DFT code", "known_error": "In our tests its isomer shifts missed 7 measured ones by 0.12 mm/s on average, of a range of 2.5, but none was in an alloy."}, "notes": ["The parameters are for atoms at rest. They are calculated with harder PAW data than usual. Velocities are for the γ ray of 73 keV. The splitting has the sign of eQVzz, for the ground level's tabulated quadrupole moment Q of +751 mb (Stone, IAEA, INDC(NDS)-0833, 2021).", "The isomer shift is against Ir metal, from the density at the nucleus by a straight line that is fitted to the measured shifts of 7 sites. So few sites make the known error itself unsure, and five of them are complex ions, which we calculated in salts of our own choice. We have compared this nucleus's splitting with measurement in only one oxide, where they agreed.", "Spin–orbit coupling is left out, which can move the gradients at and beside Ir. In our tests it moved some heavy elements' by next to nothing, and Bi's in Bi₂Se₃ by over half.", "In our repeats, our DFT code's and VASP's largest splittings of this nucleus differed by over a quarter in 8 of 34 crystals."], "structure": {"cell": {"a": 4.504, "c": 22.176}, "sites": [["Sc", "6c", 0, 0, 0.1241], ["Sc", "6c", 0, 0, 0.3747], ["Ni", "6c", 0, 0, 0.2516], ["Ir", "3a", 0, 0, 0], ["Cu", "3b", 0, 0, 0.5]], "relaxed_in": "r²SCAN", "starting_structure": "a calculated one from the Alexandria database"}, "values": {"sites": {"Ir": {"isomer_shift_mm_per_s": 2.12}}}, "ground_state": {"method": "r²SCAN", "program": "our DFT code", "energy_above_hull_meV_per_atom": 2, "magnetic_order": "none"}, "notes_on_the_results": {"notes": ["At Ir, a coarser mesh of k-points changes the quadrupole splitting by 0.02 mm/s.", "So its gradient, in 10²¹ V/m², isn't given as a value: Vzz = −0.137 along c (towards a neighbouring Sc) and η = 0.", "By Löwdin's projections, Ir's d orbitals hold 8.16 electrons, and dxy + dx²−y² − (dxz + dyz)/2 − dz² is +0.02, with z along the axis of Vzz. These counts move charge from anions to cations, so they compare only between sites with like neighbours, and to about 0.03 electron. A positive imbalance makes Vzz more positive, but uneven p orbitals, which aren't counted, often outweigh it."]}, "run_times": {"this_property": ["Our DFT code, r²SCAN single point with electric field gradients (8 atoms, 2,916 k-points, 800 eV cutoff): 40 s on 16 vCPUs (AMD EPYC).", "Our DFT code, r²SCAN single point with electric field gradients (8 atoms, 1,372 k-points, 800 eV cutoff): 72 s on 4 vCPUs (AMD EPYC).", "Our DFT code, r²SCAN single point (8 atoms, 864 k-points): 25 s on 4 vCPUs (AMD EPYC).", "Together these used 17 vCPU-minutes."]}}